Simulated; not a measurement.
{"molecule": "Hf(NMe2)(OH)2", "what": "The cross section and rate for the ionisation of (dimethylamido)dihydroxohafnium by electrons, with its polarisability, in the gas", "formula": "C2H8HfNO2", "ligands": {"NMe2": "dimethylamido", "OH": "hydroxo"}, "about": "Each species is calculated as one molecule in vacuum, in its lowest form found. Molecules are chosen to fill series, and some have never been made.", "series": ["The ions of M(NMe2)(OH)2, in the gas", "The ions of Hf(OH)2X, in the gas", "The ions of Hf(NMe2)X2, in the gas", "The ions of Hf(NMe2)ₙ(OH)2, in the gas", "The ions of Hf(NMe2)₃₋ₙ(OH)ₙ, in the gas", "The ions of Hf(NMe2)(OH)ₙ, in the gas"], "method": {"structure": "The lowest form found of the neutral, a doublet, from starts that the learned potential OrbMol-v2 proposed. It was relaxed in ωB97X-D3(BJ), in PySCF.", "cross_section": "The binary-encounter-Bethe (BEB) model of Kim and Rudd (Phys. Rev. A 50, 3954), a formula with no fitted constant, on the binding and kinetic energies of Hartree–Fock orbitals from PySCF 2.15.1. Those are in def2-TZVP. The level with the largest share (100%) of the orbital that ωB97X-D3(BJ)'s ion lacks is moved to ωB97M-V's vertical ionisation energy, as is any that lies above that, and the others keep Hartree–Fock's energies, which are often too deep. The rates depend strongly on those levels, so they're rougher than the peak. It's the total over all the ions that a collision gives, but leaves out excitation followed by autoionisation. Orbitals of like energies are listed together. Atoms beyond Ne have that basis uncontracted, and SBKJC core potentials, after Huo and Kim (Chem. Phys. Lett. 319, 576). Ionisation from those cores is left out.", "on_G₀W₀'s_levels": "The same sum, on ωB97X-D3(BJ)'s orbitals in that basis, with their binding energies from PySCF's G₀W₀ (density-fitted, by analytic continuation), and with no level moved. Each estimates a band of the photoelectron spectrum, without spin–orbit coupling, though beyond about 20 eV a real band often breaks up into satellites. Levels that DFT puts deeper than 40 eV only keep DFT's energies, and are marked so. A level's make-up is Löwdin's, in the free atoms' orbitals. Each spin has levels of its own, which only roughly stand for the ion's multiplets.", "dipole_and_polarisability": "ωB97M-V without its VV10 term, in PySCF, with all electrons in x2c-TZVPPall and diffuse functions. The polarisability is the electronic part alone, from the dipole in small static fields."}, "checks_against_measurements": ["On 1 measured peak cross section of a transition metal's compound, BEB on Hartree–Fock's levels is off by 0.30 Å² (2.0%), but that is too few to judge. BEB on G₀W₀'s levels is off by 9.7%.", "The rates, and the cross sections away from the peak, aren't checked.", "On 23 measured first photoelectron bands of transition metals' compounds (mostly closed shells), G₀W₀ is off by a mean of 0.25 eV (2.6%) and at most 0.7 eV, which passes the limit of 5% that was set beforehand. Their deeper levels aren't checked.", "On 16 measured polarisabilities (of hydrides, halides, three metallocenes and OsO4), ωB97M-V is off by a mean of 0.31 Å³ (3.6%), which passes the limit of 6% that was set beforehand, as do its trends. It had no case like this one, so this counts as unchecked."], "vertical_ionisation_energy_eV": {"ωB97M-V": 6.12, "PBE0-D3(BJ)": 6.18, "r²SCAN-D4": 6.24, "B2GP-PLYP-D3(BJ)": 6.1, "CCSD(T)": 6.12}, "Hartree–Fock_orbitals_[binding_eV,kinetic_eV,electrons]": [[6.8, 22.4, 1, "moved to the ionisation energy"], [9.1, 37.6, 1], [9.3, 39.6, 1], [12.0, 46.2, 2], [13.2, 56.5, 2], [13.5, 52.9, 5], [13.6, 52.5, 1], [13.7, 39.0, 2], [14.4, 27.4, 2], [16.0, 34.2, 2], [16.5, 25.9, 2], [16.8, 29.6, 2], [17.6, 56.7, 2], [18.8, 51.5, 2], [22.2, 39.9, 2], [25.5, 36.7, 2], [31.6, 47.2, 2], [34.4, 74.0, 3], [34.9, 73.7, 1], [43.1, 44.4, 1], [44.5, 43.0, 5], [80.7, 33.1, 2], [305.9, 436.0, 4], [422.3, 601.9, 2], [558.6, 794.4, 4]], "BEB_cross_section_Å²": {"8 eV": 0.507, "10 eV": 1.1, "12 eV": 1.75, "15 eV": 3.14, "20 eV": 6.3, "30 eV": 11.0, "50 eV": 14.9, "70 eV": 15.9, "100 eV": 15.7, "200 eV": 12.7, "500 eV": 7.6, "1000 eV": 4.65}, "its_peak": {"eV": 78, "Å²": 16.0}, "BEB_rate_coefficient_for_Maxwellian_electrons_m³_per_s": {"kT = 2 eV": {"value": 1.3e-15, "with_the_methods'_highest_and_lowest_ionisation_energies": [1.2e-15, 1.4e-15]}, "kT = 3 eV": {"value": 6.1e-15, "with_the_methods'_highest_and_lowest_ionisation_energies": [5.8e-15, 6.2e-15]}, "kT = 5 eV": {"value": 2.7e-14, "with_the_methods'_highest_and_lowest_ionisation_energies": [2.7e-14, 2.8e-14]}, "kT = 10 eV": {"value": 1.2e-13, "with_the_methods'_highest_and_lowest_ionisation_energies": [1.2e-13, 1.2e-13]}}, "on_G₀W₀'s_levels": {"G₀W₀_levels_[binding_eV,kinetic_eV,electrons,make-up]": [[6.1, 22.5, 1, "58% Hf 5d, 40% Hf 6s"], [8.4, 39.5, 2, "64% N 2p"], [10.9, 50.8, 2, "34% O 2p, 33% N 2p"], [11.6, 57.3, 2, "94% O 2p"], [11.9, 56.2, 4, "87% O 2p"], [12.1, 49.4, 2, "57% O 2p"], [12.9, 34.8, 2, "51% C 2p, 31% H 1s"], [13.7, 28.0, 2, "59% C 2p, 38% H 1s"], [14.9, 36.0, 2, "46% C 2p, 27% N 2p"], [15.3, 26.2, 2, "52% C 2p, 26% H 1s"], [15.5, 30.3, 2, "47% C 2p, 23% H 1s"], [16.1, 58.0, 2, "68% O 2p"], [17.2, 52.3, 2, "68% O 2p"], [19.8, 40.9, 2, "32% H 1s, 22% C 2s"], [22.7, 37.9, 2, "48% C 2s, 31% H 1s"], [27.0, 47.8, 2, "41% N 2s, 27% C 2s"], [29.6, 74.8, 4, "72% O 2s"], [39.2, 44.0, 1, "100% Hf 5p"], [40.4, 42.9, 5, "95% Hf 5p", "DFT's"], [72.3, 33.5, 2, "98% Hf 5s", "DFT's"], [279.9, 435.5, 4, "99% C 1s", "DFT's"], [391.3, 601.4, 2, "100% N 1s", "DFT's"], [522.3, 793.8, 4, "100% O 1s", "DFT's"]], "BEB_cross_section_Å²": {"8 eV": 0.53, "10 eV": 1.29, "12 eV": 2.12, "15 eV": 4.18, "20 eV": 8.02, "30 eV": 13.2, "50 eV": 17.4, "70 eV": 18.4, "100 eV": 17.9, "200 eV": 14.4, "500 eV": 8.52, "1000 eV": 5.19}, "its_peak": {"eV": 74, "Å²": 18.4}, "BEB_rate_coefficient_for_Maxwellian_electrons_m³_per_s": {"kT = 2 eV": 1.6e-15, "kT = 3 eV": 7.5e-15, "kT = 5 eV": 3.4e-14, "kT = 10 eV": 1.4e-13}, "agreement": "Its first level, at 6.07 eV, is 1% below ωB97M-V's vertical ionisation energy. Its peak is 15% above that on Hartree–Fock's levels, and its rate at kT = 3 eV is 24% above theirs."}, "in_ωB97M-V": {"dipole_moment_D": 0.77, "mean_polarisability_Å³": 14.5}, "atoms_in_ωB97X-D3(BJ)_Å": "Hf 0.000 0.000 0.000; C -1.157 -1.966 -2.070; N -0.679 -0.620 -1.808; C -0.744 0.235 -2.980; H -0.558 -2.465 -2.856; H -1.094 -2.583 -1.158; H -2.213 -1.966 -2.404; H -0.375 1.246 -2.743; H -1.781 0.335 -3.355; H -0.127 -0.162 -3.809; O 0.525 1.866 0.080; H 0.827 2.729 0.353; O -0.008 -1.360 1.382; H 0.070 -1.849 2.198", "run_times": ["ωB97X-D3(BJ) relaxations of a neutral species, with its vibrations, and its single points in four functionals and with spin–orbit coupling, and its ions at that structure, its Hartree–Fock orbitals and its dipole in small fields, in PySCF (14 atoms): 718 s on 8 vCPUs (AMD EPYC).", "ωB97X-D3(BJ) single points of a neutral and its cation, with the neutral's Hartree–Fock orbitals and G0W0 levels, in PySCF (14 atoms): 106 s on 8 vCPUs (Intel Xeon)."]}